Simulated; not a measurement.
{"formula": "Pt4AgB", "space_group": "C2/c", "property": "Bader charges", "method": {"name": "r²SCAN, with Bader's analysis of the density", "program": "our DFT code", "known_error": "In our tests on over 100 crystals, our DFT code's and VASP's mean charges of an element differed by 0.01 e in the median, and by about 0.3 e at most, in perchlorates, where our DFT code's match a calculation with all the electrons."}, "notes": ["A Bader charge is not an oxidation state: in a salt it's usually smaller, and in an alloy it also counts how the atoms share the space.", "Our own script averages the atoms' charges, and gives any maximum of the density on a bond between two like atoms of a non-metal or metalloid to those atoms.", "Electrons between the atoms, as in an electride, count as an atom's unless the density has a maximum there.", "The values leave out spin–orbit coupling."], "values": {"mean_charges_e": {"Pt": -0.2, "Ag": 0.27, "B": 0.53}, "mean_basin_volumes_Å3": {"Pt": 16.8, "Ag": 15.0, "B": 5.0}}, "structure": {"cell": {"a": 12.866, "b": 4.984, "c": 5.709, "beta": 107.41}, "sites": [["Pt", "8f", 0.0945, 0.0719, 0.9397], ["Pt", "8f", 0.197, 0.4008, 0.6421], ["Ag", "4e", 0, 0.4226, 0.25], ["B", "4c", 0.25, 0.25, 0]], "relaxed_in": "r²SCAN", "starting_structure": "a calculated one from the Alexandria database"}, "ground_state": {"method": "r²SCAN", "program": "our DFT code", "energy_above_hull_meV_per_atom": 73, "magnetic_order": "none"}, "run_times": {"this_property": ["Our DFT code, r²SCAN single point with Bader charges (12 atoms, 540 k-points): 23 s on 16 vCPUs (AMD EPYC)."]}}